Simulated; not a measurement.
{"formula": "Ag5BiSe4", "space_group": "Immm", "property": "band gap", "method": {"name": "HSE06, without phonons or spin–orbit coupling, but for the values that name the coupling", "program": "dft", "known_error": "In our tests on 56 compounds of Tl, Pb or Bi, HSE06 without spin–orbit coupling missed the measured gap by 0.5 eV on average, and was usually too wide."}, "notes": ["HSE06's band edges were sought on its k-mesh, at points where the ground state's bands lie at or near their edges, and where its own levels pointed to a narrower gap. So a place that symmetry doesn't fix is usually taken from those bands, and is only rough.", "The change that spin–orbit coupling makes to the gap is from HSE06 made self-consistent with it.", "In our tests on 16 gaps under 4 eV, HSE06 with the coupling was 0.2 eV narrower than measured on average, and it can be 1 eV narrower in an ionic crystal.", "Coordinates of k are in the reciprocal axes of the conventional cell.", "The remaining notes are on the crystal's structure and ground state.", "The ground state's two gaps alone don't show whether spin–orbit coupling has inverted the bands."], "caution": "Some of these results are doubtful; see the notes after them.", "values": {"band_gap_eV": 0.63, "gap_type": "indirect", "valence_top_at": "near k = (0, 0.08, 0.14)", "conduction_bottom_at": "near k = (0, 0.5, 0)", "least_direct_gap_eV": 0.82, "least_direct_gap_at": "near k = (0, 0, 0.29)", "band_gap_with_spin_orbit_eV": 0.43, "least_direct_gap_with_spin_orbit_eV": 0.64}, "structure": {"cell": {"a": 4.201, "b": 7.877, "c": 14.609}, "sites": [["Ag", "2a", 0, 0, 0], ["Ag", "8l", 0, 0.2338, 0.3161], ["Bi", "2d", 0.5, 0, 0.5], ["Se", "4h", 0, 0.2701, 0.5], ["Se", "4j", 0.5, 0, 0.2974]], "relaxed_in": "r²SCAN", "starting_structure": "a calculated one from the Alexandria database"}, "ground_state": {"method": "r²SCAN", "program": "dft", "energy_above_hull_meV_per_atom": 65, "band_gap_eV": 0.23, "band_gap_with_spin_orbit_eV": 0.09, "magnetic_order": "none"}, "notes_on_the_results": {"notes": ["In so narrow a gap the coupling may have inverted the bands, which this calculation doesn't check."]}, "run_times": {"this_property": ["HSE06 single point with band energies, 6 runs (10 atoms): from 60 s (45 k-points, bands at 7 k-points) to 5.6 min (80 k-points, bands at 4 k-points) on 16 vCPUs, summing to 17 min.", "HSE06 single point, 2 runs (10 atoms): 29 s (45 k-points) and 1.7 min (80 k-points) on 16 vCPUs (AMD EPYC).", "HSE06+SOC single point with band energies, 3 runs (10 atoms, 45 k-points): from 8.4 min (bands at 7 k-points) to 20 min (bands at 8 k-points) on 32 vCPUs, summing to 37 min.", "Together these used 25 vCPU-hours."]}}